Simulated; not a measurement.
{"step": "Ni(iPr-dad)2* → Ni(CH3CH(CH3)NCHCNCH(CH3)CH3)(iPr-dad)* + H*", "abbreviations": {"iPr-dad": "1,4-diisopropyl-1,4-diazabutadiene, C8H16N2"}, "face": "NiSi₂(111)", "about": "Part of a network of reactions for the thermal atomic layer deposition of NiSi2 on itself. The slab was cut from the crystal at rev-vdW-DF2's lattice (a = 5.437 Å), and is 10.9 Å thick, with its lowest 50% of atoms held and Si outermost. In rev-vdW-DF2 it had the lowest surface energy of 18 endings of 9 low-index faces that aren't polar, each in its smallest cell, at chemical potentials midway between those of the film's equilibria with its two neighbouring solids. In rev-vdW-DF2's tests of this slab with Cl, CO and an adatom, a finer k-mesh than the energies' moved an energy of adsorption by up to 0.02 eV (2.5%), a wider cell (where the site was the same) by 0.009 eV (1.1%), and more held layers by 0.01 eV (1.2%), where the percentages are of those energies' mean size.", "method": "Plane-wave PAW DFT in our DFT code. rev-vdW-DF2 made the structures and vibrations, from starts that learned potentials proposed, and r²SCAN+rVV10, optB88-vdW and RPBE are single points on those structures. optB88-vdW is close kin to rev-vdW-DF2, so their agreement shows little, and RPBE has no dispersion, so it binds large fragments too weakly. A star marks what is adsorbed. Each fragment is alone in its cell on a clean face, where a film that grows is crowded and rough. Energies are electronic, with no zero-point energy unless they say so. The slab is Ni48Si96, with its lowest 72 atoms held, in a cell of 1.54 nm² by 32.5 Å, with a dipole correction. Its k-mesh is 2×2 shifted for structures and 2×2 shifted for energies, which are extrapolated from a Gaussian smearing of 0.2 eV. Each energy had a search for lower electronic states. rev-vdW-DF2's also tested for a magnet, and the other methods have spin only where it found one. Wavenumbers are with the slab held still, so by the reduced mass the stretch of a bond to one of its atoms is too low, by up to about half where that atom is much the lighter. Reactants and products are each at their lowest found, and apart, from runs that aren't among those timed here. For a metal complex that any cycle doses, a whole silane, H2, O2, O3 and N2O, that is only among the forms in which it lands from the gas. Free molecules and solids were relaxed in rev-vdW-DF2 too, in cells and meshes of their own, and each method has one cutoff for them and the slab. Atoms count as bonded within 1.22 times the sum of their covalent radii plus 0.1 Å, and hollows of different stacking aren't told apart.", "search": "The learned potential PET-MAD began 18 scans and 40 guesses with the bonds half made, and refined the lowest, which it also tried at 24 other places. Another learned potential climbed from 32 copies of the lowest tops. DFT tried 2 of the lowest paths, and a lower one may exist. Moves between sites and conformers are taken to be faster than the step. One calculator jumped between all these structures, which is the likely cause of any warning on its trajectory's energy.", "known_errors": ["Against 15 barriers of small molecules on Ru, Rh, Ir and NiAl, derived from measurements (three are those of functionals that match molecular beams, one of them RPBE), the mean absolute error was 0.41 eV (46% of the mean size) in rev-vdW-DF2, 0.50 (55%) in r²SCAN+rVV10, 0.35 (39%) in optB88-vdW and 0.16 (18%) in RPBE. On average rev-vdW-DF2 put the 7 from the gas 0.56 eV (77%) too low, the 5 splittings on the surface 0.29 eV (31%) too low and the 3 recombinations 0.28 eV (22%) too high. In rev-vdW-DF2, 29 differences between them of over 0.2 eV (0.87 on average) were 58% off, and 86% had the right sign. So rev-vdW-DF2 missed our pass mark (0.2 eV and 25%, with differences under 50% off and 85% right in sign). RPBE met it. Trends between faces are barely tested. No measured case had a halogen, a precursor or a large ligand, or was on Mo or a silicide.", "In all 26 whole reactions that were checked against tabulated enthalpies (of metal halides, carbonyls and RuO₄), all four methods put the way from the gaseous precursor to the film too far uphill, by a mean 1.6 to 1.9 eV a molecule (47% to 57% of the mean size). Their spread doesn't show this error, and how it's shared among the steps is unknown.", "A random 162 steps were searched again on PET-MAD alone, about three times as hard and from another seed. In rev-vdW-DF2 its top was over 0.1 eV lower (about 14% of a typical barrier) in 24, and that much higher in 11. Only 10 of the lower ones were converged saddles that lead to the products, and those were at most 0.5 eV lower.", "As a test of the program alone, VASP made r²SCAN+rVV10 single points on the same structures for 1099 steps of smaller fragments without spin. Its barriers differed from our DFT code's by a mean 0.004 eV (0.6% of their mean size), and by at most 0.03."], "outcome": "The top is a saddle that was converged on DFT's forces, with a negative curvature along its mode. DFT relaxations from its two sides gave the structures before and after it. Those could stop at 0.05 eV/Å, so either may be a shelf and no true minimum.", "top_above_the_reactants_eV": {"rev-vdW-DF2": 1.25, "r²SCAN+rVV10": 1.27, "optB88-vdW": 1.31, "RPBE": 1.23, "range": "0.08 eV, 6% of their mean size (0.06 eV without RPBE)"}, "top_above_the_free_molecule_eV": {"rev-vdW-DF2": -0.03, "r²SCAN+rVV10": -0.12, "optB88-vdW": -0.18, "RPBE": 1.68, "range": "1.86 eV, 370% of their mean size (0.15 eV without RPBE)", "signs": "differ, but only by RPBE's"}, "reaction_energy_eV": {"rev-vdW-DF2": -2.12, "r²SCAN+rVV10": -2.51, "optB88-vdW": -2.08, "RPBE": -1.0, "range": "1.51 eV, 78% of their mean size (0.43 eV without RPBE)", "signs": "agree"}, "rates": {"about": "By transition-state theory, at kT/h over the highest in free energy of the top and the two sides, with no tunnelling, diffusion or count of equivalent paths. Where two fragments meet, a constant is per site, and is to be multiplied by both coverages. The adsorbate's atoms vibrate harmonically on a rigid slab, with imaginary modes and those under 50 cm⁻¹ raised to that, which understates the entropy of what is loosely bound.", "°C": [200, 300, 400], "forward": {"rev-vdW-DF2_zero_point_change_to_the_top_eV": -0.18, "rev-vdW-DF2_prefactor_over_the_top_at_300_°C_per_s": "3.2e+12", "log10_rate_constant_per_s": {"rev-vdW-DF2": [1.0, 3.1, 4.5], "r²SCAN+rVV10": [0.9, 2.9, 4.4], "optB88-vdW": [0.4, 2.6, 4.1], "RPBE": [1.2, 3.2, 4.7], "range": [0.8, 0.6, 0.6], "range_without_RPBE": [0.6, 0.5, 0.4]}}, "backward": {"rev-vdW-DF2_zero_point_change_to_the_top_eV": -0.02, "rev-vdW-DF2_prefactor_over_the_top_at_300_°C_per_s": "9.6e+13", "log10_rate_constant_per_s": {"rev-vdW-DF2": [-21.8, -15.5, -11.1], "r²SCAN+rVV10": [-26.0, -19.0, -14.1], "optB88-vdW": [-22.0, -15.7, -11.3], "RPBE": [-9.6, -5.5, -2.5], "range": [16.4, 13.5, 11.6], "range_without_RPBE": [4.2, 3.5, 3.0]}}, "from_the_gas": {"about": "Of an ideal gas that is trapped at every collision, and then either leaves or takes this step, on 15 sites a nm².", "collisions_per_site_and_s_at_10_Pa": [4400.0, 4000.0, 3700.0], "log10_chance_per_collision": {"rev-vdW-DF2": [-4.8, -5.0, -5.1], "r²SCAN+rVV10": [-3.9, -4.2, -4.4], "optB88-vdW": [-3.2, -3.6, -3.9], "RPBE": [-23.1, -20.1, -17.9], "range": [19.9, 16.5, 14.0], "range_without_RPBE": [1.6, 1.4, 1.2]}}}, "in_rev-vdW-DF2": {"apart": {"Ni(iPr-dad)2*": "C to 1 Si", "Ni(CH3CH(CH3)NCHCNCH(CH3)CH3)(iPr-dad)*": "Ni to 1 Ni and 1 Si; N to 1 Si (×3); C to 1 Ni and 1 Si", "H*": "H to 1 Si"}, "along_the_path": {"before": {"eV_against_the_top_on_the_structures_mesh": -1.22, "parting_C41–H42_Å": 1.1, "bonded": "C to 1 Si"}, "top": {"eV_against_the_top_on_the_structures_mesh": 0.0, "parting_C41–H42_Å": 1.6, "bonded": "C to 1 Si; H to 1 Ni"}, "after": {"eV_against_the_top_on_the_structures_mesh": -0.48, "parting_C41–H42_Å": 2.43, "bonded": "C to 1 Si; H to 1 Ni and 1 Si"}}, "at_the_top": {"bonds_to_the_slab_Å": {"C41–Si(s)": [1.94], "H42–Ni(s)": [1.78]}, "own_bonds_Å": {"C2–C6": 1.53, "C6–C8": 1.53, "Ni1–N12": 1.91, "C6–N12": 1.47, "N12–C13": 1.33, "C13–C15": 1.41, "Ni1–N17": 1.86, "C15–N17": 1.33, "N17–C18": 1.48, "C18–C20": 1.53, "C18–C24": 1.53, "C28–C32": 1.53, "C32–C34": 1.53, "Ni1–N38": 1.92, "C32–N38": 1.47, "N38–C39": 1.31, "C39–C41": 1.44, "Ni1–N43": 1.86, "C41–N43": 1.36, "N43–C44": 1.46, "C44–C46": 1.52, "C44–C50": 1.53}, "bader_charge_e": -0.42, "bader_charges_e": {"Ni1": 0.88, "C2": 0.02, "C6": 0.36, "C8": 0.03, "N12": -1.07, "C13": 0.49, "C15": 0.48, "N17": -1.05, "C18": 0.34, "C20": 0.02, "C24": 0.02, "C28": 0.02, "C32": 0.35, "C34": 0.01, "N38": -1.09, "C39": 0.54, "C41": -0.19, "N43": -1.02, "C44": 0.35, "C46": 0.02, "C50": 0.02}, "work_function_eV": {"clean": 4.74, "with_it": 3.51}, "d_band_centre_of_the_bonded_atoms_when_clean_eV": -2.66, "largest_move_of_a_slab_atom_Å": 0.11, "wavenumbers_cm-1": "1068i 27 30 41 47 49 53 61 66 71 75 81 100 104 105 128 139 160 164 184 203 225 233 238 243 247 253 258 263 268 270 281 292 301 318 332 361 378 393 401 416 443 463 483 489 492 518 532 563 575 611 615 681 709 749 771 822 825 833 837 854 860 897 900 902 905 913 923 925 929 932 938 948 1001 1007 1062 1073 1087 1100 1103 1111 1117 1123 1128 1138 1150 1153 1158 1161 1230 1260 1263 1274 1278 1285 1293 1301 1311 1313 1337 1339 1340 1345 1349 1357 1360 1364 1365 1373 1418 1424 1424 1427 1427 1430 1431 1432 1438 1440 1444 1447 1449 1451 1453 1459 1467 1490 1508 2806 2877 2927 2930 2931 2932 2934 2936 2940 2940 2940 2946 2997 2998 3001 3003 3004 3004 3006 3007 3010 3011 3013 3014 3019 3019 3020 3023 3029 3077 3097", "structure_Å": "Ni1 0.00 0.00 4.42; C2 0.93 -0.90 8.57; H3 1.65 -1.60 9.02; H4 -0.08 -1.22 8.86; H5 1.12 0.09 8.99; C6 1.10 -0.93 7.05; H7 2.12 -0.58 6.82; C8 0.96 -2.35 6.50; H9 -0.03 -2.76 6.74; H10 1.72 -3.01 6.96; H11 1.09 -2.36 5.41; N12 0.19 -0.04 6.31; C13 -0.60 0.83 6.93; H14 -0.64 0.93 8.02; C15 -1.39 1.62 6.07; H16 -2.07 2.40 6.43; N17 -1.22 1.35 4.78; C18 -1.84 2.21 3.75; H19 -1.78 1.63 2.81; C20 -3.31 2.54 4.02; H21 -3.89 1.64 4.23; H22 -3.73 3.03 3.13; H23 -3.42 3.24 4.86; C24 -1.00 3.48 3.57; H25 -1.42 4.09 2.75; H26 -1.01 4.08 4.49; H27 0.04 3.23 3.32; C28 2.99 1.98 3.95; H29 3.00 2.22 2.87; H30 2.09 2.44 4.39; H31 3.88 2.43 4.41; C32 2.98 0.46 4.15; H33 2.93 0.27 5.23; C34 4.25 -0.19 3.60; H35 4.20 -1.29 3.67; H36 4.44 0.08 2.55; H37 5.12 0.16 4.19; N38 1.73 -0.08 3.60; C39 1.69 -0.61 2.40; H40 2.58 -0.72 1.77; C41 0.39 -1.07 1.96; H42 0.80 -2.33 1.04; N43 -0.51 -1.06 2.98; C44 -1.75 -1.82 2.84; H45 -1.92 -1.98 1.75; C46 -2.97 -1.11 3.39; H47 -3.85 -1.76 3.29; H48 -3.17 -0.18 2.84; H49 -2.83 -0.87 4.46; C50 -1.56 -3.21 3.48; H51 -1.45 -3.11 4.57; H52 -2.43 -3.85 3.26; H53 -0.66 -3.70 3.08; Si(s) 0.05 -0.83 0.07; Ni(s) 1.18 -2.80 -0.63"}}, "notes": ["Ni(iPr-dad)2* is taken as it lands from the gas, with no full bond from its Ni to the slab. A form with one may be much lower, and may be the one in which it lands on another face.", "Whatever has over nine atoms other than H is in a wider cell than the rest. Each energy is taken against its own cell's clean slab.", "In RPBE the reactant lies above the free molecule at this structure, so that method's rates here mean little."], "run_times": ["a search for a fragment's poses with the learned potential PET-MAD (197 atoms): 2,253 s on 16 vCPUs (AMD EPYC).", "a search for a step's saddles with the learned potential PET-MAD (197 atoms): 2,904 s on 16 vCPUs (AMD EPYC).", "rev-vdW-DF2 search for a saddle and its ends in our DFT code, with the learned potential PET-MAD choosing the steps (197 atoms): 3,058 s on 16 vCPUs (AMD EPYC).", "rev-vdW-DF2 relaxation of a slab in our DFT code (144 atoms): 56 s on 16 vCPUs (AMD EPYC).", "rev-vdW-DF2 single point on a slab in our DFT code, with a search for lower electronic states, 3 runs (144 to 197 atoms): 79 to 727 s each on 16 vCPUs (AMD EPYC).", "r²SCAN+rVV10 single point on a slab in our DFT code, with a search for lower electronic states, 2 runs (144 to 197 atoms): 226 to 614 s each on 16 vCPUs (AMD EPYC, Intel Xeon).", "optB88-vdW single point on a slab in our DFT code, with a search for lower electronic states, 2 runs (144 to 197 atoms): 64 to 146 s each on 16 vCPUs (AMD EPYC, Intel Xeon).", "RPBE single point on a slab in our DFT code, with a search for lower electronic states, 2 runs (144 to 197 atoms): 59 to 70 s each on 16 vCPUs (AMD EPYC).", "searches for saddles and their ends with a learned potential, and not DFT (197 atoms): 45 s on one shared H100.", "rev-vdW-DF2 force constants of an adsorbate by finite differences in our DFT code, 9 runs (197 atoms): 1,342 to 5,005 s each on 16 vCPUs (AMD EPYC, Intel Xeon)."]}